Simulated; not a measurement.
{"formula": "Eu(OH)Br", "space_group": "C2/m", "property": "refractive index and optical absorption", "method": {"name": "r²SCAN by independent particles, moved to HSE06's gap, without excitons, local fields, phonons or spin–orbit coupling", "program": "dft", "known_error": "We have no test on magnets, and in our tests on 54 other crystals with direct gaps over 1.2 eV, it missed the refractive index measured below the gap by 3% on average."}, "notes": ["The onsets share the error of HSE06's gap. In our tests on three rock-salt chalcogenides of divalent europium, HSE06's gap was 1 to 1.5 eV narrower than the measured one, and we have no test on its other compounds.", "The remaining notes are on the crystal's structure and ground state.", "r²SCAN can make the volume of a compound of divalent Eu 5% too small.", "r²SCAN puts europium's filled 4f states too high, so the real gap may be much wider than r²SCAN's.", "r²SCAN can choose the wrong magnetic order, or give one to a crystal that really has none."], "caution": "Some of these results are doubtful; see the notes after them.", "structure": {"cell": {"a": 11.011, "b": 4.235, "c": 7.213, "beta": 107.3}, "sites": [["Eu", "4i", 0.198, 0, 0.2692], ["O", "4i", 0.3509, 0, 0.5967], ["H", "4i", 0.4413, 0, 0.6154], ["Br", "4i", 0.1062, 0, 0.8151]], "relaxed_in": "r²SCAN", "starting_structure": "a calculated one, made by putting other elements into a structure from the Materials Project or the Crystallography Open Database and relaxing it with the learned potential PET-OMat"}, "values": {"refractive_index_at_long_wavelengths": 1.81, "electronic_permittivity": 3.28, "refractive_index_at_589_nm": 1.88, "refractive_index_at_589_nm_by_polarisation": {"at 4° from a": 1.87, "nearly perpendicular to the ab plane": 1.88, "along b": 1.89}, "birefringence_at_long_wavelengths": 0.01, "birefringence_at_589_nm": 0.018, "abbe_number": null, "onset_of_direct_absorption_at_1_per_μm_eV": 3.16, "onset_above_band_gap_eV": 0.79, "onset_of_direct_absorption_at_10_per_μm_eV": 3.38, "direct_absorption_at_589_nm_per_μm": 0, "efficiency_of_an_ideal_solar_cell_0.5_μm_thick_by_direct_absorption_percent": 6.7}, "ground_state": {"method": "r²SCAN", "program": "dft", "energy_above_hull_meV_per_atom": 0, "magnetic_order": "ferromagnetic"}, "notes_on_the_results": {"notes": ["Every transition is moved up by 1.89 eV, which makes the least direct gap 2.40 eV, as in HSE06. The band gap in HSE06 is 2.37 eV, and without phonons nothing is absorbed between the two.", "The transition across r²SCAN's least direct gap, at Γ, is weak: its Kane energy 2|p|²/m is 0.03 eV, as a mean over polarisations. That is summed over the 2 transitions within about 0.03 eV of the lowest. No transition at that point up to 3.0 eV higher has a mean Kane energy of 1 eV.", "Direct absorption that is under 1 per μm, but can still matter in a thick piece, begins at the least direct gap of 2.40 eV.", "Some polarisation reaches 1 per μm at 2.78 eV, and at 3.19 eV all of them do, a spread of 0.40 eV. The first polarisation lies at 12° from a and the last perpendicular to the ab plane, 76° apart.", "Up to 9 eV, the mean ε₂, smoothed by 0.1 eV, has a peak of 1.7 at 3.6 eV.", "The mean index rises by 0.0729 from 656 to 486 nm, for an Abbe number of 12.1, which doesn't count, since the crystal absorbs at or near those wavelengths.", "Sunlight (AM1.5G) offers 7.9 mA/cm² above the band gap of 2.37 eV, of which a film 500 nm thick on a mirror, with no reflection at its front, absorbs 3.5. With only the radiative loss of a perfect absorber with that gap, a film's efficiency would be 6.7%. That is as uncertain as the absorption near the edge.", "The shift exceeds the gap that it corrects, so the strength of the absorption near the edge is uncertain. Where that absorption is strong, the index is uncertain too, even at long wavelengths. In a magnet one shift for all transitions is crude, and those within an ion's own shell, which colour many such crystals, are missing. r²SCAN misplaces the f levels of Eu, so the transitions from or to them are unreliable.", "The remaining notes are on the crystal's structure and ground state.", "Going by its formulas, the lowest mixture of competing phases holds more trivalent Eu than the crystal does. r²SCAN binds that ion too weakly, and so puts the crystal too low against that mixture."]}, "run_times": {"this_property": ["HSE06 single point with band energies (8 atoms, 50 k-points, bands at 5 k-points, spin-polarised): 36 s on 16 vCPUs (Intel Xeon).", "r²SCAN single point with independent-particle optics (8 atoms, 288 k-points, 94 bands, k·p interpolation between the k-points, spin-polarised): 32 s on 16 vCPUs (AMD EPYC).", "r²SCAN single point with independent-particle optics (8 atoms, 288 k-points, 1 k-point for the optics, 36 empty bands, spin-polarised): 36 s on 16 vCPUs (AMD EPYC).", "Together these used 28 vCPU-minutes."]}}